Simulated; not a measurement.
{"formula": "Fe3Ni2", "space_group": "Immm", "property": "surface energy and work function", "of": {"face": "(0 0 1)", "termination": "Fe, with Ni at 1.33 Å, Fe at 2.63 Å and Ni at 3.93 Å beneath it as cut"}, "method": {"name": "r²SCAN on a slab", "program": "dft", "known_error": "In our r²SCAN tests on four faces of Fe and Ni, work functions were 0.25 to 1.0 eV too low, and Fe's mean surface energy matched measurement; other magnets' are untested."}, "notes": ["The slab was started in the crystal's magnetic order, and no other was tried at the face.", "The surface stress is rough: in our test on one face of a metal, it went from 0.8 to 1.9 N/m with the mesh and the thickness.", "The moments are sizes, for each element's outermost atoms, however deep those lie. Each is within a sphere whose radius is about 0.4 of its atom's shortest bond, so a change in that bond at the face changes the value by that alone.", "The cut breaks 46.4 Fe–Fe (2.51 Å) and 23.2 Fe–Ni (2.69 Å) bonds per nm², for the two new faces together.", "The slab is bare and stoichiometric. A learned potential (PET-OMat) chose its cut and starting positions, from which r²SCAN relaxed it. A reconstruction may have been missed, and no other thickness was tried.", "The remaining notes are on the crystal's structure and ground state.", "r²SCAN puts the magnetic metals Cr, Fe and Co too low in energy beside many of their compounds, so one that has been made can seem unstable, most of all where that element is among its competing phases.", "r²SCAN can give a metal moments that are too large, or that the real one lacks, and can choose the wrong order."], "caution": "The crystal's structure or ground state is in some doubt; see the notes after the results.", "structure": {"cell": {"a": 2.568, "b": 3.358, "c": 13.245}, "sites": [["Fe", "2a", 0, 0, 0], ["Fe", "4i", 0, 0, 0.1987], ["Ni", "4i", 0, 0, 0.4018]], "relaxed_in": "r²SCAN", "starting_structure": "a calculated one from the Alexandria database", "slab": {"atoms": 10, "thickness_A": 13.2, "surface_cell": {"a": 2.57, "b": 3.36, "gamma": 90.0}}}, "values": {"surface_energy_J_per_m2": 2.39, "work_function_eV": 3.9, "tensile_surface_stress_averaged_over_directions_N_per_m": -1.7, "outer_atoms_move_out_from_slab_middle_A": {"Fe": -0.21}, "moment_within_spheres_of_topmost_atoms_μB": {"Fe": 3.1, "Ni": 0.83}, "their_moment_within_spheres_in_the_crystal_μB": {"Fe": 2.95, "Ni": 0.84}}, "ground_state": {"method": "r²SCAN", "program": "dft", "energy_above_hull_meV_per_atom": 37, "magnetic_order": "ferromagnetic"}, "notes_on_the_results": {"notes": ["The remaining notes are on the crystal's structure and ground state.", "Another structure of this formula, one from the Materials Project in space group P4/mmm, lies 18 meV per atom below the crystal."]}, "run_times": {"this_property": ["The learned potential PET-OMat, first guess at the structure, which DFT may not use (5 atoms): 15 s on 4 vCPUs (Intel Xeon).", "The learned potential PET-OMat, screening and relaxations of candidate slabs, 3 runs (at most 96 atoms): from 15 s (1 face) to 58 s (13 faces) on 16 vCPUs (AMD EPYC), summing to 94 s.", "r²SCAN relaxation in a fixed cell, 4 runs (spin-polarised, cell with vacuum): from 19 s (10 atoms, 165 k-points, 5 steps) to 4.7 min (30 atoms, 60 k-points, 7 steps) on 16 vCPUs (Intel Xeon), summing to 10 min.", "r²SCAN single point, 8 runs (spin-polarised): from 25 s (10 atoms, 374 k-points, cell with vacuum) to 4.0 min (40 atoms, 88 k-points, cell with vacuum) on 16 vCPUs (Intel Xeon), summing to 13 min.", "Together these used 6.6 vCPU-hours.", "These runs were for 4 cuts of its faces together."]}}